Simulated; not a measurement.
{"formula": "Ag2BiCuF8", "space_group": "P-1", "property": "phonon spectrum", "method": {"name": "harmonic phonons by finite displacements in r²SCAN", "program": "Our DFT code for the forces and phonopy 4.13 for the interpolation, with our own scripts for the force constants and sums", "known_error": "In our tests of r²SCAN, 11 of 136 crystals with a measured structure had an imaginary mode, and in 7 crystals whose lowest mode was at 20i to 73i cm⁻¹, VASP's lay within 9 cm⁻¹ of it."}, "notes": ["The force constants are from frozen waves at 8 distinct wavevectors, on a superlattice that is at least 8 Å across. The softest waves were calculated again with more k-points.", "The electrons are smeared by 0.15 eV, which weakens any anomaly that comes from the Fermi surface.", "The zone's boundary is listed only where a wave doubles the cell.", "The forces are those of its calculated ferrimagnetic order at 0 K.", "The k-points can move a metal's low modes far: in our tests a denser mesh raised one by half in one metal, and made a large imaginary one real in another.", "The spectrum is that of this magnetic state, and weak moments that the real metal lacks could hide an instability.", "The dispersion's lines are in the reciprocal axes of the conventional cell, and run from Γ up to the wave that doubles the primitive cell. A point with * is interpolated, which is least sure for the lowest branches, and can make a real mode imaginary. On a superlattice under 10 Å across, a low mode with * can be off by half or more, as one was in our test of HfVGe.", "A negative frequency is an imaginary one.", "Wavevectors q are in the reciprocal axes of the conventional cell.", "The vibrations are calculated without spin–orbit coupling, which can shift them with such heavy atoms.", "The remaining notes are on the crystal's structure and ground state.", "Without a U, r²SCAN can turn an insulating oxide or halide with moments into a metal.", "r²SCAN can give a metal moments that are too large, or that the real one lacks, and can choose the wrong order."], "caution": "Some of these results are doubtful; see the notes after them.", "structure": {"cell": {"a": 4.029, "b": 5.328, "c": 7.884, "alpha": 88.14, "beta": 89.55, "gamma": 86.7}, "sites": [["Ag", "2i", 0.4726, 0.4872, 0.2689], ["Bi", "1a", 0, 0, 0], ["Cu", "1b", 0, 0, 0.5], ["F", "2i", 0.0378, 0.1451, 0.2822], ["F", "2i", 0.036, 0.3396, 0.8147], ["F", "2i", 0.3686, 0.7637, 0.4693], ["F", "2i", 0.4965, 0.7717, 0.9479]], "relaxed_in": "r²SCAN", "starting_structure": "a calculated one from the Alexandria database"}, "values": {"has_imaginary_modes": true, "most_imaginary_frequency_cm-1": -45, "most_imaginary_at": "q = (1/2, 0, 0)", "highest_frequency_cm-1": 525, "optical_frequencies_at_gamma_cm-1": [54, 65, 67, 77, 88, 96, 100, 104, 109, 116, 124, 126, 141, 169, 174, 193, 196, 200, 208, 225, 228, 238, 251, 270, 279, 297, 300, 332, 371, 403, 418, 468, 486], "frequencies_at_zone_boundary_cm-1": {"q = (1/2, 0, 0)": [-45, 38, 57, 60, 66, 71, 78, 80, 83, 103, 105, 116, 123, 136, 150, 155, 158, 174, 183, 203, 212, 220, 239, 244, 258, 263, 270, 278, 286, 307, 324, 348, 399, 427, 472, 485], "q = (1/2, 0, 1/2)": [-32, 10, 12, 52, 64, 69, 84, 86, 97, 100, 117, 132, 135, 138, 138, 153, 154, 171, 192, 203, 206, 216, 224, 237, 255, 269, 277, 283, 296, 313, 318, 344, 389, 426, 440, 524], "q = (1/2, 1/2, 0)": [14, 44, 47, 62, 64, 67, 72, 76, 95, 108, 125, 126, 135, 136, 145, 157, 160, 181, 184, 196, 209, 219, 236, 237, 264, 264, 278, 290, 293, 310, 313, 339, 392, 420, 474, 484], "q = (1/2, 1/2, 1/2)": [15, 15, 29, 60, 69, 75, 88, 92, 108, 113, 117, 122, 125, 139, 146, 151, 169, 176, 184, 186, 201, 223, 231, 233, 271, 275, 276, 297, 298, 300, 310, 338, 382, 420, 442, 523], "q = (0, 0, 1/2)": [24, 28, 50, 53, 59, 68, 79, 87, 88, 100, 106, 113, 129, 131, 138, 151, 165, 177, 186, 188, 195, 202, 208, 230, 251, 253, 260, 282, 287, 300, 342, 353, 396, 424, 443, 525], "q = (0, 1/2, 0)": [33, 42, 53, 54, 62, 67, 67, 81, 90, 94, 105, 113, 133, 138, 144, 149, 167, 168, 183, 195, 211, 211, 219, 232, 238, 262, 268, 271, 296, 305, 324, 331, 411, 427, 468, 485], "q = (0, 1/2, 1/2)": [35, 46, 52, 58, 61, 66, 77, 82, 92, 101, 104, 112, 130, 138, 148, 149, 150, 180, 190, 200, 209, 210, 221, 223, 234, 260, 267, 273, 293, 314, 324, 326, 390, 430, 445, 524]}, "dispersion_cm-1": {"(ζ, 0, 0)": {"ζ = 0": [0, 0, 0, 54, 65, 67, 77, 88, 96, 100, 104, 109, 116, 124, 126, 141, 169, 174, 193, 196, 200, 208, 225, 228, 238, 251, 270, 279, 297, 300, 332, 371, 403, 418, 468, 486], "ζ = 1/4*": [25, 29, 41, 49, 71, 74, 80, 85, 95, 98, 101, 107, 119, 124, 141, 148, 158, 170, 179, 195, 202, 221, 233, 238, 252, 260, 267, 286, 295, 314, 330, 356, 390, 425, 468, 486], "ζ = 1/2": [-45, 38, 57, 60, 66, 71, 78, 80, 83, 103, 105, 116, 123, 136, 150, 155, 158, 174, 183, 203, 212, 220, 239, 244, 258, 263, 270, 278, 286, 307, 324, 348, 399, 427, 472, 485]}, "(0, ζ, 0)": {"ζ = 0": [0, 0, 0, 54, 65, 67, 77, 88, 96, 100, 104, 109, 116, 124, 126, 141, 169, 174, 193, 196, 200, 208, 225, 228, 238, 251, 270, 279, 297, 300, 332, 371, 403, 418, 468, 486], "ζ = 1/4*": [18, 26, 53, 57, 59, 69, 78, 82, 85, 96, 102, 113, 125, 136, 141, 149, 167, 178, 184, 194, 199, 211, 221, 236, 237, 246, 266, 279, 295, 302, 329, 352, 399, 432, 467, 485], "ζ = 1/2": [33, 42, 53, 54, 62, 67, 67, 81, 90, 94, 105, 113, 133, 138, 144, 149, 167, 168, 183, 195, 211, 211, 219, 232, 238, 262, 268, 271, 296, 305, 324, 331, 411, 427, 468, 485]}, "(0, 0, ζ)": {"ζ = 0": [0, 0, 0, 54, 65, 67, 77, 88, 96, 100, 104, 109, 116, 124, 126, 141, 169, 174, 193, 196, 200, 208, 225, 228, 238, 251, 270, 279, 297, 300, 332, 371, 403, 418, 468, 486], "ζ = 1/4*": [16, 21, 36, 55, 64, 67, 72, 90, 94, 101, 105, 115, 117, 124, 134, 148, 163, 180, 186, 195, 199, 206, 214, 228, 243, 252, 267, 284, 289, 300, 336, 363, 399, 422, 450, 511], "ζ = 1/2": [24, 28, 50, 53, 59, 68, 79, 87, 88, 100, 106, 113, 129, 131, 138, 151, 165, 177, 186, 188, 195, 202, 208, 230, 251, 253, 260, 282, 287, 300, 342, 353, 396, 424, 443, 525]}}, "density_of_states": {"bin_width_cm-1": 40, "percent_of_modes": [5, 13, 14, 13, 11, 10, 9, 8, 5, 3, 3, 3, 2, 1], "percent_imaginary": 0.8}, "mean_frequency_cm-1": null, "zero_point_energy_meV_per_atom": null, "vibrational_entropy_J_per_K_mol_atoms": null, "isochoric_heat_capacity_J_per_K_mol_atoms": null}, "ground_state": {"method": "r²SCAN", "program": "our DFT code", "energy_above_hull_meV_per_atom": 59, "magnetic_order": "ferrimagnetic"}, "notes_on_the_results": {"notes": ["There are imaginary modes at 2 of the 8 wavevectors that were calculated. The lowest calculated mode is 45i cm⁻¹ at q = (1/2, 0, 0). It has 53% of its kinetic energy on F, 29% on Cu and 18% on Ag. So in r²SCAN the crystal would distort at 0 K, but that functional can invent such a mode in a magnetic metal. In our test it gave a stable ferromagnet (hcp Co) a mode of about 250i cm⁻¹ in two codes, where PBEsol has a real one at 266 cm⁻¹.", "The sums over the modes don't count as values, since they need every mode to be real. With every imaginary mode, which is 0.8% of all, taken as a real one of the same size, the sums over the zone give a mean frequency of 198 cm⁻¹, a zero-point energy of 36.9 meV per atom, and at 298 K an entropy of 33.3 and a heat capacity of 22.6 J/(K·mol of atoms). The lowest gap in the spectrum runs from 411 to 418 cm⁻¹.", "It's calculated as a metal, without LO–TO splitting, so if the real crystal has a gap, the top of each band of modes may be too low.", "The remaining notes are on the crystal's structure and ground state.", "The ground state's Fermi level lies about 0.3 eV below a gap of about 1.1 eV, with 1 hole between them for every 12 atoms."]}, "run_times": {"this_property": ["Our DFT code, r²SCAN single point, 318 runs (spin-polarised): from 28 s (12 atoms, 384 k-points) to 5.8 min (24 atoms, 432 k-points) on 16 vCPUs (AMD EPYC), summing to 13 h.", "phonopy, phonon spectrum and thermal properties from given force constants (12 atoms): 3 s on 4 vCPUs (Intel Xeon).", "phonopy, phonon density of states from given force constants (12 atoms): 2 s on 4 vCPUs (Intel Xeon).", "phonopy, phonon dispersion from given force constants (12 atoms): 1 s on 4 vCPUs (Intel Xeon).", "Together these used 207 vCPU-hours."]}}